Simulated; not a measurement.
{"formula": "BaMg12Au6", "space_group": "R-3m", "property": "plasma frequency and Fermi velocity", "method": {"name": "r²SCAN", "program": "The DFT code and BoltzTraP2 26.3.1", "known_error": "In our tests on 28 metals, its plasma frequencies missed the measured ones by 13% in the median and were mostly too high, most of all in the magnets Fe and FeSn, at 1.7 and 2.6 times the measured."}, "notes": ["BoltzTraP2 interpolated the bands from 3126 irreducible k-points. The sums over the Fermi surface are at 300 K, without spin–orbit coupling. The plasma frequency is Drude's, unscreened. All electrons are taken to have one mean free path λ, which isn't calculated. Correlations that make electrons heavier are left out."], "values": {"plasma_frequency_eV": 4.1, "rms_fermi_velocity_1e5_m_per_s": 6.18, "resistivity_times_mean_free_path_1e-16_ohm_m2": 19.2, "lowest_plasma_frequency_eV": 4.08, "highest_plasma_frequency_eV": 4.13, "resistivity_times_mean_free_path_along_best_axis_1e-16_ohm_m2": 19.1, "resistivity_times_mean_free_path_along_worst_axis_1e-16_ohm_m2": 19.3}, "structure": {"cell": {"a": 12.332, "c": 9.698}, "sites": [["Ba", "3a", 0, 0, 0], ["Mg", "18g", 0.3762, 0, 0.5], ["Mg", "18h", 0.0905, 0.9095, 0.3517], ["Au", "18h", 0.146, 0.854, 0.607]], "relaxed_in": "r²SCAN", "starting_structure": "a calculated one from the Alexandria database"}, "ground_state": {"method": "r²SCAN", "program": "dft", "energy_above_hull_meV_per_atom": 33, "magnetic_order": "none"}, "notes_on_the_results": {"notes": ["The plasma frequency is 4.08 eV in the ab plane and 4.13 along c, with a root mean square of 4.10. On their own k-mesh, these sums have 0.38 states per eV and atom at the Fermi level.", "The resistivity times λ is 19.3 × 10⁻¹⁶ Ω m² in the ab plane and 19.1 along c, with a harmonic mean of 19.2."]}, "run_times": {"this_property": ["r²SCAN single point with band energies, 15 runs (19 atoms, 5×5×5 k-mesh): from 27 s (bands at 29 k-points) to 2.1 min (bands at 781 k-points) on 16 vCPUs (Intel Xeon), summing to 18 min.", "BoltzTraP2, band interpolation and Boltzmann transport, 6 runs (19 atoms, 8 bands): from 4 s (29 irreducible k-points) to 79 s (3,126 irreducible k-points) on 4 vCPUs (AMD EPYC), summing to 1.9 min.", "Together these used 5.0 vCPU-hours."]}}